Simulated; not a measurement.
{"formula": "BaGa2Ge2O8", "space_group": "P2_1/c", "property": "point defect", "of": {"defect": "Ba vacancy"}, "method": {"name": "DD-RSH-CAM supercell at one k-point, with the atoms held where r²SCAN left them after a search in PBEsol, and corrected for its size", "program": "VASP 6.6.1, with our DFT code for the band gap and the permittivities, and pydefect 0.10.1 for the correction"}, "notes": ["Charges from +2 to −2 were calculated, in a supercell of 104 atoms whose images lie 12.8 Å apart. There, at one mean-value k-point, away from Γ, VASP relaxed 49 defect structures with PBEsol, and then, with r²SCAN, the best at each charge that the defect held. A relaxation stops, often at its first step in the second functional, once it is predicted to gain under 4 meV more in the first or 8 meV in the second, and that gain is counted. One that runs out of steps may have up to 50 meV left. The size correction (after Kumagai and Oba) uses a static permittivity of 7.1 to 7.3 by axis.", "Only the nearest neighbours are listed, so longer bonds may be left out.", "In our tests on nine oxides of Zn, Cd or main-group metals, DD-RSH-CAM's gap was always wider than the measured one, by 0.7 eV on average. So this gap may be too wide, and levels may lie nearer one edge or both than is given.", "The remaining notes are on the crystal's structure and ground state.", "The gap in r²SCAN is typically 20 to 30% too narrow, by our tests."], "caution": "Some of these results are doubtful; see the notes after them.", "structure": {"cell": {"a": 8.794, "b": 9.954, "c": 9.372, "beta": 90.32}, "sites": [["Ba", "4e", 0.2499, 0.0879, 0.1087], ["Ga", "4e", 0.0712, 0.6919, 0.0615], ["Ga", "4e", 0.4328, 0.0798, 0.7288], ["Ge", "4e", 0.0628, 0.0835, 0.7355], ["Ge", "4e", 0.4386, 0.6961, 0.065], ["O", "4e", 0.006, 0.0771, 0.3027], ["O", "4e", 0.0587, 0.6336, 0.6257], ["O", "4e", 0.0629, 0.1916, 0.5898], ["O", "4e", 0.2447, 0.0879, 0.8137], ["O", "4e", 0.2609, 0.6433, 0.0065], ["O", "4e", 0.4297, 0.1906, 0.5746], ["O", "4e", 0.4411, 0.6363, 0.624], ["O", "4e", 0.4928, 0.0896, 0.2992]], "relaxed_in": "r²SCAN", "starting_structure": "a measured one from the Crystallography Open Database"}, "values": {"host_band_gap_eV": 7.81, "stable_charges": null, "transition_levels": [{"charges": "+1/-1", "above_valence_band_eV": null, "below_conduction_band_eV": null}, {"charges": "-1/-2", "above_valence_band_eV": 3.53, "below_conduction_band_eV": 4.28}]}, "ground_state": {"method": "r²SCAN", "program": "our DFT code", "energy_above_hull_meV_per_atom": 0, "magnetic_order": "none"}, "notes_on_the_results": {"notes": ["VASP then ran DD-RSH-CAM on five of the defect's structures and on the perfect cell, with the atoms held. Those are the states that were stable in r²SCAN or might become so, and the hybrid hasn't tested any other charge. The valence-band top is the perfect cell's highest level, moved by r²SCAN's step from its k-point to the true top, and the gap of 7.8 eV is DD-RSH-CAM's by our DFT code. DD-RSH-CAM's share of exact exchange falls from 100% at short range to 35% at long range, which is the inverse of the crystal's electronic permittivity, and is half way between at 0.4 Å.", "The study in r²SCAN has these doubts. The closed shell at a charge of 0 came out unstable beside a stable open one, from whose structure it wasn't started. So a lower form or spin of it may have been missed, and its energy and levels aren't settled. By this method a hole also traps itself in the perfect crystal, by 0.92 eV, so no more than the rest of its depth binds it to the defect. The hybrid ran only on its structures, so a level beside a charge of 0 isn't settled here either.", "As the Fermi level rises through the gap, the defect's charge seems to go from +1 to −1, then −2. (+1/−1) isn't settled, and came out 2.69 eV above the valence-band top and 5.12 eV below the conduction-band bottom. It takes more than one electron at once (negative U), and there the charge 0 lies 0.90 eV higher. (−1/−2) lies 3.53 eV above the valence-band top and 4.28 eV below the conduction-band bottom.", "Counting from the valence-band top, the study from r²SCAN's energies, in HSE06's gap of 5.3 eV, has (+1/−1) unsettled at 0.91 eV; (−1/−2) at 2.29 eV. That puts (−1/−2) 3.03 eV below HSE06's conduction-band bottom. That study's energy at a charge of −1 isn't plain r²SCAN's, whose self-interaction tends to spread a carrier. The trapped hole's energy is taken from its orbital, as calculated in the same structure without that carrier. Not all of that study's levels are settled.", "At a charge of −2, its 7 nearest O (at first 2.73 to 2.82 Å away) move about 0.05 Å outwards. At a charge of −1, with one unpaired electron and 88% of the atoms' spin on one O, its 7 nearest O (at first 2.73 to 2.82 Å away) move about 0.05 Å outwards. At a charge of +1, with one unpaired electron and 94% of the atoms' spin on two O, one O atom nearby moves 1.9 Å, and then has 1 O at 1.35 Å.", "At a charge of +1, DD-RSH-CAM leaves a force of 4.4 eV/Å, net of any in the perfect cell, on an atom, so that state might gain up to some tenths of an eV by relaxing. With self-interaction taken out, the study in r²SCAN traps a hole 2.29 eV from the valence-band top, at a charge of −1. Methods can differ by half an eV or more on such a carrier, even on one structure.", "At a charge of +2 at least one starting structure didn't settle, or rearranged the whole cell, and is left out. At a charge of 0 or above, the vacancy's holes can bond the anions around it in many ways. So further starting structures brought those anions together, or moved one towards the empty site. The most promising new structures, if any, were also relaxed in r²SCAN, and count where it finds them clearly lower. A still lower one isn't ruled out.", "The remaining notes are on the crystal's structure and ground state.", "An estimate puts this formula's other structure higher. It rests on a stored DFT result in our DFT code's r²SCAN+rVV10, shifted by a fit to the scale of our DFT code's r²SCAN. Only the shift depends on a structure that a learned potential relaxed."], "on_the_method": {"known_error": "This sort of defect wasn't checked systematically, but donors' levels deeper than 0.1 eV were 0.4 eV from measured ones on average, and anion vacancies' 0.2 eV."}}, "run_times": {"this_property": ["Our DFT code, r²SCAN DFPT permittivity and Born charges with their ground state (52 atoms, 16 k-points, further k-points of its own for the field's response): 69 s on 16 vCPUs (AMD EPYC).", "Our DFT code, RPA@r²SCAN dielectric matrix at one q-point with its ground state (52 atoms, 1 k-point, 3,422 empty bands, 100 eV screening cutoff): 4.3 min on 16 vCPUs (AMD EPYC).", "Our DFT code, DD-RSH-CAM single point (52 atoms, 8 k-points): 4.7 min on 32 vCPUs (AMD EPYC).", "Our DFT code, DD-RSH-CAM's screened stand-in single point with band energies (52 atoms, 8 k-points, bands at 1 k-point): 4.8 min on 32 vCPUs (AMD EPYC).", "Our DFT code, r²SCAN single point (52 atoms, 16 k-points): 18 s on 16 vCPUs (AMD EPYC).", "Our DFT code, HSE06 single point with band energies (52 atoms, 8 k-points, bands at 1 k-point): 3.6 min on 32 vCPUs (AMD EPYC).", "Our DFT code, r²SCAN single point with band energies (52 atoms, 24 k-points, bands at 4 k-points): 23 s on 16 vCPUs (AMD EPYC).", "Our DFT code, r²SCAN DFPT Γ-point phonons, permittivity and Born charges with their ground state (52 atoms, 16 k-points, further k-points of its own for the field's response): 4.8 min on 16 vCPUs (AMD EPYC).", "pydefect, finite-size charge corrections, 52 runs: 2 to 3 s each on 4 vCPUs (AMD EPYC), summing to 1.9 min.", "Its runs, timed or not, include those on the perfect crystal, and the semilocal search for the defect's structures."]}}